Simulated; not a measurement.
{"formula": "Ca2AgNpO6", "space_group": "C2/m", "property": "magnetic ordering temperature, exchange couplings and magnons", "method": {"name": "r²SCAN fit to collinear orders' energies, with a classical Monte Carlo", "program": "The DFT code and UppASD 6.0.2", "known_error": "Our tests had too few crystals with such spins to give its error."}, "notes": ["These values belong to the calculated collinear order, which may well not be the real one, and another order would have others.", "The Curie–Weiss temperature is much rougher than an ordering temperature, and can have the wrong sign where couplings compete.", "The remaining notes are on the crystal's structure and ground state.", "A partly filled 5f shell has several states in r²SCAN, and a calculation can end in one that is up to 0.1 eV per atom above the lowest, with another gap and another ranking of the magnetic orders.", "The ground state's moments on neptunium are the spins alone, without the orbital moments that spin–orbit coupling brings. The real moments on neptunium, and their order, may be quite different, or they may vanish.", "r²SCAN puts the filled 5f levels of neptunium too high and the empty ones too low, so the real gap may be much wider than r²SCAN's, as it was by 1.5 to 2 eV in our tests of three dioxides.", "r²SCAN can choose the wrong magnetic order, or give one to a crystal that really has none."], "caution": "Some of these results are doubtful; see the notes after them.", "structure": {"cell": {"a": 10.747, "b": 5.675, "c": 5.515, "beta": 120.28}, "sites": [["Ag", "2a", 0, 0, 0], ["Ca", "4i", 0.2509, 0, 0.802], ["Np", "2d", 0, 0.5, 0.5], ["O", "4i", 0.3094, 0, 0.4581], ["O", "8j", 0.0854, 0.2502, 0.833]], "relaxed_in": "r²SCAN", "starting_structure": "a calculated one from the Alexandria database"}, "values": {"neel_temperature_K": null}, "ground_state": {"method": "r²SCAN", "program": "dft", "energy_above_hull_meV_per_atom": 58, "magnetic_order": "antiferromagnetic"}, "notes_on_the_results": {"notes": ["Because of the f moments of Np, none of the figures below is given as a value.", "The couplings are from the energies of collinear orders, with the relaxed crystal held. 23 runs were made, in cells of up to 20 atoms, of which 1 is left out, for moments that changed their sizes or directions. The k-meshes have 60 to 128 points.", "They are fitted to E = −Σ J e·e over pairs of unit vectors, so a positive J favours parallel spins. There are 13 couplings, out to 7.9 Å, which take in those of longer bonds. Of the couplings, 8 are too small to tell from none, and taken as none. The fit has no separate term for 2 bonds within that reach, the shortest at 7.24 Å, so their couplings are either missing or taken in by others. The fit misses the energies by 0.39 meV per spin, where those energies span 35 meV per spin. With only 7 of the couplings it misses by 1.1, so the others may be standing in for something else, and the results are rough. The spins are Ag 0.9 and Np 1.1 μB, by the orders' net moments. Divalent silver is like divalent copper, for which KCuF₃ came out over four times too warm, and it has hardly been tested here. Spin–orbit coupling is left out, and the functional describes the f moments of Np badly, so what follows may be far from the truth.", "The chief couplings in meV, each with the first atom's number of such neighbours and how their spins lie: Ag–Np +6.1 (4 at 3.96 Å, half opposed); Ag–Ag −14.1 (2 at 5.51 Å, opposed), −9.6 (2 at 5.67 Å, opposed), +1.6 (4 at 7.91 Å, parallel); Np–Np +1.4 (2 at 5.67 Å, opposed).", "All of one atom's couplings add up to: Ag +53.6, Np −2.76 meV. In such a sum each counts as positive where it favours this order. In the model, parallel spins lie 10 meV per spin above this order, with the structure held.", "Cooled in UppASD, the model ends in a spiral or canted state, 2.9 meV per spin below this order. That gain is 18.8% of the cooled state's energy. In that state the Ag–Np pairs at 3.96 Å that are opposed in this order have a mean cosine of +0.26, and the Ag–Np pairs at 3.96 Å that are parallel in this order have a mean cosine of +0.26.", "In a classical Monte Carlo (UppASD) the cooled state orders at 87 K, against 207 K in mean field. That state isn't the collinear order that was calculated. In one direction its order has next to no stiffness, since its layers or chains are hardly coupled or since couplings cancel, and a lone layer or chain of such spins never quite orders. So the Monte Carlo's figure is only an estimate: the temperature at which the order spreads across the finite sample that was simulated, or across one of its layers. Whether and where the real crystal orders would depend on its anisotropy and on quantum fluctuations, which are left out. The Curie–Weiss temperature is +37 K for these classical spins.", "With the same couplings, quantum spins that all had one S would have mean-field and Curie–Weiss temperatures (S + 1)/S times as large as these classical ones. But the model's moments differ in size, and if the real spins do too, no such factor holds."]}, "run_times": {"this_property": ["r²SCAN single point, 21 runs (20 atoms, spin-polarised): from 23 s (72 k-points) to 87 s (80 k-points) on 16 vCPUs (Intel Xeon), summing to 16 min.", "r²SCAN single point, 2 runs (10 atoms, 128 k-points, spin-polarised): 52 to 69 s each on 4 vCPUs (Intel Xeon).", "UppASD, classical Heisenberg Monte Carlo temperature scan with the model's ground state (4 spins and 18 couplings per cell, supercells of some thousands of spins): 86 s on 16 vCPUs (AMD EPYC).", "Together these used 4.7 vCPU-hours."]}}